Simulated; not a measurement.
{"formula": "Ta2N", "space_group": "P-31m", "property": "lattice thermal conductivity", "of": {"temperature_K": 300}, "method": {"name": "the phonons' Boltzmann equation with three-phonon, four-phonon and isotope scattering but none by electrons, and wave-like tunnelling between branches, on forces from r²SCAN", "program": "The DFT code, phono3py 4.13 and FourPhonon 1.3, with our own scripts for the force constants", "known_error": "In our test on six metals, against the lattice's part in published calculations that have the electrons' scattering, three came within 15% and three were about 2 to 4 times too high, and four carbides and nitrides that we checked for their high values were 4 to 9 times too high."}, "notes": ["The conductivity is a mean over directions, for the perfect lattice as it is at 0 K, whether or not that survives to this temperature.", "The force constants were fitted to the forces in 100 randomly displaced supercells, without the long-range forces of Born charges, which need a gap.", "In r²SCAN the crystal has no gap, or one of under 0.1 eV. Heat that electrons carry, which is most of a good metal's, is left out, and so is their scattering of phonons. In our test, InAs, InSb and black phosphorus, whose calculated gaps are under 0.1 eV, came within 13% of their measured conductivities. Cu, TiC and θ-TaN came within 15% of the lattice's part in published calculations that have that scattering, but W was 4 times as high. Al was about 2 to 3.5 times as high as published even without it.", "The strongest bonds set the cubic forces' share, which says little of a loosely held atom.", "The carriers' medians are weighted by the heat that each mode carries, and that of the free path needn't be the product of the other two. These medians follow whichever modes still carry the heat, so more scattering can raise them.", "Branches are counted from the lowest at each wavevector.", "The phonons' mesh has 1,331 wavevectors, and a listed mode's share of the heat is that of all its equivalent wavevectors together. The modes nearest Γ also stand for the longer waves that the mesh misses, so their shares, and those of the lowest frequencies, depend on the mesh.", "The grains' walls are taken to scatter every phonon.", "The heat capacity and the diffusivity too are the vibrations' alone.", "The supercells' electrons are smeared by 0.2 eV, which weakens any anomaly that comes from the Fermi surface.", "Wavevectors q are in the reciprocal axes of the conventional cell.", "The values leave out spin–orbit coupling."], "caution": "Some of these results are doubtful; see the notes after them.", "structure": {"cell": {"a": 5.292, "c": 4.928}, "sites": [["Ta", "6k", 0.3333, 0, 0.2466], ["N", "1a", 0, 0, 0], ["N", "2d", "1/3", "2/3", 0.5]], "relaxed_in": "r²SCAN", "starting_structure": "a calculated one from the Materials Project"}, "values": {"conductivity_W_per_m_K": 37, "conductivity_by_axis_W_per_m_K": {"a": 41, "b": 41, "c": 29}, "isotopically_pure_conductivity_W_per_m_K": 37, "conductivity_in_100_nm_grains_W_per_m_K": 19, "lattice_thermal_diffusivity_mm2_per_s": 14, "isochoric_heat_capacity_MJ_per_m3_K": 2.55, "heat_carriers": {"median_free_path_nm": 86, "median_speed_km_per_s": 1.6, "median_lifetime_ps": 57, "percent_of_heat_capacity_that_carries_half_the_heat": 8.1}, "frequency_below_which_heat_is_carried_cm-1": {"50%": 106, "90%": 165}, "percent_of_heat_by_frequency_cm-1": {"0 to 20": 1, "20 to 40": 8, "40 to 60": 7, "60 to 80": 13, "80 to 100": 17, "100 to 120": 15, "120 to 140": 13, "140 to 160": 14, "160 to 180": 9, "over 180": 4}, "percent_of_heat_by_branch": {"1": 16, "2": 17, "3": 22, "4": 5, "5": 6, "6": 3, "7 to 27": 30}, "modes_that_carry_the_most_heat": [{"branch": 3, "at": "q = (1/11, 0, 1/11)", "equivalent_wavevectors": 12, "frequency_cm-1": 51, "speed_km_per_s": 5.4, "lifetime_ps": 55, "percent_of_heat": 2.1}, {"branch": 3, "at": "q = (1/11, 0, 0)", "equivalent_wavevectors": 6, "frequency_cm-1": 37, "speed_km_per_s": 5.5, "lifetime_ps": 82, "percent_of_heat": 1.9}, {"branch": 3, "at": "q = (0, 0, 1/11)", "equivalent_wavevectors": 2, "frequency_cm-1": 35, "speed_km_per_s": 5.6, "lifetime_ps": 180, "percent_of_heat": 1.5}, {"branch": 3, "at": "q = (1/11, 0, 2/11)", "equivalent_wavevectors": 12, "frequency_cm-1": 76, "speed_km_per_s": 4.7, "lifetime_ps": 57, "percent_of_heat": 1.3}, {"branch": 1, "at": "q = (1/11, 0, 1/11)", "equivalent_wavevectors": 12, "frequency_cm-1": 27, "speed_km_per_s": 3.0, "lifetime_ps": 100, "percent_of_heat": 1.2}, {"branch": 3, "at": "q = (2/11, 0, 1/11)", "equivalent_wavevectors": 12, "frequency_cm-1": 79, "speed_km_per_s": 4.7, "lifetime_ps": 48, "percent_of_heat": 1.1}, {"branch": 2, "at": "q = (1/11, 0, 1/11)", "equivalent_wavevectors": 12, "frequency_cm-1": 29, "speed_km_per_s": 3.3, "lifetime_ps": 70, "percent_of_heat": 1.0}, {"branch": 1, "at": "q = (1/11, 0, 0)", "equivalent_wavevectors": 6, "frequency_cm-1": 19, "speed_km_per_s": 2.9, "lifetime_ps": 140, "percent_of_heat": 0.9}], "heat_capacity_weighted_anharmonic_linewidth_percent_of_frequency": 0.13, "cubic_forces_at_classical_thermal_displacements_percent_of_harmonic": 12, "four_phonon_percent_of_heat_carrying_phonons_scattering": 8, "tunnelling_percent_of_conductivity": 0}, "measured": ["Measured on Ta2N (hexagonal): thermal conductivity 10.05 W/(m K).", "Measured on Ta2N (hexagonal, P63/mmc): thermal conductivity 10.04 W/(m K)."], "ground_state": {"method": "r²SCAN", "program": "dft", "energy_above_hull_meV_per_atom": 0, "magnetic_order": "none"}, "notes_on_the_results": {"notes": ["Its phonons live so long that scattering by electrons, which is left out, may well dominate. So the conductivity may be several times too high, and fall too fast with temperature.", "The conductivity would be 10% higher without four-phonon scattering, and unchanged in the relaxation-time approximation.", "Our own correction for the longest sound waves, which phono3py's mesh samples poorly, gives 5% of the conductivity.", "A separate calculation of its harmonic spectrum, by frozen waves, found no imaginary mode at its own wavevectors."]}, "run_times": {"this_property": ["Drawing of randomly displaced supercells: 1 s on 4 vCPUs (Intel Xeon).", "r²SCAN single point, 104 runs: from 11 s (27 atoms, 60 k-points) to 1.7 min (45 atoms, 45 k-points) on 16 vCPUs, summing to 58 min.", "phono3py and FourPhonon, phonon Boltzmann transport with three-phonon scattering and randomly sampled four-phonon processes, after a fit of force constants to given forces (9 atoms, 1,331 three-phonon q-points): 4.8 min on 16 vCPUs (AMD EPYC).", "Together these used 17 vCPU-hours."]}}